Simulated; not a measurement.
{"formula": "C13H15Cl4NO4", "space_group": "P2_1", "property": "refractive index and optical absorption", "method": {"name": "r²SCAN+rVV10 by independent particles, moved to HSE06's gap, without excitons, local fields, phonons or spin–orbit coupling", "program": "dft", "known_error": "In our tests on three crystals of molecules or rare-gas atoms the refractive index was 6 to 9% too high, partly because their relaxed cells are denser than the measured ones."}, "notes": ["Local fields, which are strong in a molecule or a molecular ion, would lower the index most along its bonds, and can halve the birefringence, though they hardly changed a carbonate's.", "The onsets rest on HSE06's gap, which is too narrow in such crystals, and leave out excitons, which lower a real edge and so take back much of that error, or reverse it. In our two tests, that gap lay 0.3 and 0.4 eV above the measured edge of absorption.", "Coordinates of k are in the reciprocal axes of the conventional cell.", "The remaining notes are on the crystal's structure and ground state.", "In a crystal of molecules, the gap in r²SCAN+rVV10 was typically 35 to 45% narrower than by G₀W₀ in our tests."], "structure": {"cell": {"a": 8.811, "b": 6.351, "c": 14.279, "beta": 93.1}, "sites": [["C", "2a", 0.0026, -0.0169, 0.3001], ["C", "2a", 0.0303, 0.3385, 0.6301], ["C", "2a", 0.072, 0.7778, 0.8131], ["C", "2a", 0.1043, 0.6311, 0.7323], ["C", "2a", 0.1714, 0.3461, 0.5901], ["C", "2a", 0.244, 0.6415, 0.6905], ["C", "2a", 0.254, 0.259, 0.9738], ["C", "2a", 0.277, 0.5, 0.6195], ["C", "2a", 0.2812, 0.4281, 0.0485], ["C", "2a", 0.2847, 0.0405, 0.0138], ["C", "2a", 0.3471, 0.2972, 0.8888], ["C", "2a", 0.363, 0.7897, 0.7304], ["C", "2a", 0.4479, 0.5331, 0.3035], ["H", "2a", 0.0222, 0.2499, 0.9973], ["H", "2a", 0.0661, 0.1524, 0.8898], ["H", "2a", 0.0665, 0.4175, 0.9112], ["H", "2a", 0.2065, 0.0035, 0.0682], ["H", "2a", 0.208, 0.4032, 0.107], ["H", "2a", 0.2592, 0.5845, 0.019], ["H", "2a", 0.2753, 0.9213, 0.9588], ["H", "2a", 0.3085, 0.1931, 0.8315], ["H", "2a", 0.3392, 0.4607, 0.8658], ["H", "2a", 0.3566, 0.4242, 0.2824], ["H", "2a", 0.3989, 0.4205, 0.0762], ["H", "2a", 0.3999, 0.0374, 0.0458], ["H", "2a", 0.4188, 0.624, 0.3642], ["H", "2a", 0.466, 0.2614, 0.9072], ["H", "2a", 0.4717, 0.6358, 0.2451], ["O", "2a", 0.0506, 0.6879, 0.8901], ["O", "2a", 0.0709, 0.9703, 0.7971], ["O", "2a", 0.4179, 0.9155, 0.6663], ["O", "2a", 0.4056, 0.7882, 0.8125], ["N", "2a", 0.0886, 0.2694, 0.9402], ["Cl", "2a", 0.1008, 0.6553, 0.4073], ["Cl", "2a", 0.1817, -0.0178, 0.2566], ["Cl", "2a", 0.2109, 0.1734, 0.5027], ["Cl", "2a", 0.4493, 0.5085, 0.5682]], "relaxed_in": "r²SCAN+rVV10", "starting_structure": "a measured one from the Crystallography Open Database"}, "values": {"refractive_index_at_long_wavelengths": 1.71, "electronic_permittivity": 2.92, "refractive_index_at_589_nm": 1.74, "refractive_index_at_589_nm_by_polarisation": {"at 37° from c": 1.68, "along b": 1.72, "at 34° from a": 1.83}, "birefringence_at_long_wavelengths": 0.128, "birefringence_at_589_nm": 0.144, "abbe_number": 27, "onset_of_direct_absorption_at_1_per_μm_eV": 4.65, "onset_above_band_gap_eV": 0.04, "onset_of_direct_absorption_at_10_per_μm_eV": 4.65, "direct_absorption_at_589_nm_per_μm": 0, "efficiency_of_an_ideal_solar_cell_0.5_μm_thick_by_direct_absorption_percent": 0.0}, "ground_state": {"method": "r²SCAN+rVV10", "program": "dft", "energy_above_hull_meV_per_atom": 245, "magnetic_order": "none"}, "notes_on_the_results": {"notes": ["Every transition is moved up by 0.91 eV, which makes the least direct gap 4.65 eV, as in HSE06. The band gap in HSE06 is 4.61 eV, and without phonons nothing is absorbed between the two.", "The transition across r²SCAN+rVV10's least direct gap, at a point near k = (0.47, 0.42, 0.37), is weak: its Kane energy 2|p|²/m is 0.56 eV, as a mean over polarisations. That is summed over the 2 transitions within about 0.03 eV of the lowest. The first transition at that point whose mean Kane energy is 1 eV or more lies 0.27 eV higher. But absorption is strong just above that gap, so the transition across the least direct gap doesn't describe the edge.", "Up to 12 eV, the mean ε₂, smoothed by 0.1 eV, has peaks of 3.8 at 5.0 eV, 0.78 at 6.3 eV, 1.7 at 7.8 eV and 3.2 at 11.4 eV.", "The remaining notes are on the crystal's structure and ground state.", "Its volume ends 7% smaller than in the measured structure from which it began. The calculation leaves out thermal and zero-point expansion."]}, "run_times": {"this_property": ["HSE06 single point with band energies (74 atoms, 8 k-points, bands at 6 k-points): 64 s on 32 vCPUs (Intel Xeon).", "r²SCAN+rVV10 single point with independent-particle optics (74 atoms, 24 k-points, 12-point k-mesh for the optics, 311 bands, k·p interpolation between the k-points): 51 s on 16 vCPUs (AMD EPYC).", "r²SCAN+rVV10 single point with independent-particle optics (74 atoms, 24 k-points, 1 k-point for the optics, 115 empty bands): 50 s on 16 vCPUs (AMD EPYC).", "Together these used 61 vCPU-minutes."]}}